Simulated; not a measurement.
{"formula": "CaSiSe3", "space_group": "P2_1/c", "property": "Bader charges", "method": {"name": "r²SCAN+rVV10, with Bader's analysis of the density", "program": "our DFT code", "known_error": "In our tests on over 100 crystals, our DFT code's and VASP's mean charges of an element differed by 0.01 e in the median, and by about 0.3 e at most, in perchlorates, where our DFT code's match a calculation with all the electrons."}, "notes": ["Sites are numbered by element in the order of the structure's list, and are given only where an element's atoms differ by 0.05 e or more.", "A Bader charge is not an oxidation state: in a salt it's usually smaller, and in an alloy it also counts how the atoms share the space.", "Our own script averages the atoms' charges, and gives any maximum of the density on a bond between two like atoms of a non-metal or metalloid to those atoms.", "The remaining notes are on the crystal's structure and ground state.", "The gap in r²SCAN+rVV10 is typically 20 to 30% too narrow, by our tests."], "structure": {"cell": {"a": 7.301, "b": 7.185, "c": 11.689, "beta": 113.87}, "sites": [["Ca", "4e", 0.2418, 0.1366, 0.2336], ["Si", "4e", 0.3578, 0.606, 0.3768], ["Se", "4e", 0.1436, 0.6694, 0.8675], ["Se", "4e", 0.3056, 0.1565, 0.9807], ["Se", "4e", 0.3501, 0.5193, 0.1924]], "relaxed_in": "r²SCAN+rVV10", "starting_structure": "a calculated one from the Alexandria database"}, "values": {"mean_charges_e": {"Ca": 1.53, "Si": 2.19, "Se": -1.24}, "charges_of_unlike_sites_e": {"Se1": -1.26, "Se2": -1.21, "Se3": -1.25}, "mean_basin_volumes_Å3": {"Ca": 15.1, "Si": 8.5, "Se": 38.7}}, "ground_state": {"method": "r²SCAN+rVV10", "program": "our DFT code", "energy_above_hull_meV_per_atom": 76, "magnetic_order": "none"}, "run_times": {"this_property": ["Our DFT code, r²SCAN+rVV10 single point with Bader charges (20 atoms, 72 k-points): 26 s on 16 vCPUs (AMD EPYC)."]}}